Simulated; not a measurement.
{"formula": "Ca2Cu4AlSi3", "space_group": "P-4m2", "property": "electric field gradients and quadrupole couplings", "method": {"name": "r²SCAN", "program": "dft", "known_error": "In our tests on 74 crystals, 83 quadrupole couplings of various elements lay typically 10% from the measured ones, and within 25% four times in five, though small ones can be far off."}, "caution": "Some of these results are doubtful; see the notes after them.", "values": {"sites": null}, "structure": {"cell": {"a": 3.999, "c": 10.161}, "sites": [["Ca", "2g", 0, 0.5, 0.242], ["Cu", "1a", 0, 0, 0], ["Cu", "1b", 0.5, 0.5, 0], ["Cu", "2g", 0, 0.5, 0.6388], ["Al", "1c", 0.5, 0.5, 0.5], ["Si", "1d", 0, 0, 0.5], ["Si", "2g", 0, 0.5, 0.8719]], "relaxed_in": "r²SCAN", "starting_structure": "a calculated one from the Alexandria database"}, "ground_state": {"method": "r²SCAN", "program": "dft", "energy_above_hull_meV_per_atom": 25, "magnetic_order": "none"}, "notes_on_the_results": {"notes": ["The gradients are for atoms at rest. Vzz is the tensor's principal value of largest size, in 10²¹ V/m², and η its asymmetry. C_Q is the size of eQVzz/h, for ⁶³Cu, which has spin 3/2 and Q = −220 mb (Stone, IAEA, INDC(NDS)-0833, 2021). A site's number counts its element's sites in the structure's order. None is given as a value, since a gradient at Cu didn't settle.", "At Cu1, Vzz = −0.079 along c and η = 0, so ⁶³Cu has C_Q = 0.422 MHz and its NQR line at 0.211 MHz.", "The gradient at Cu2 didn't settle, since its Vzz of about +0.09 changes by 0.06 on a coarser mesh of k-points.", "At Cu3, Vzz = +2.09 at right angles to c and η = 0.61, so ⁶³Cu has C_Q = 11.1 MHz and its NQR line at 5.89 MHz. A coarser mesh of k-points changes it by 7%.", "By Löwdin's projections, Cu1's d orbitals hold 9.67 electrons, and dxy + dx²−y² − (dxz + dyz)/2 − dz² is +0.01, with z along the axis of Vzz; Cu3's d orbitals hold 9.68 electrons, and dxy + dx²−y² − (dxz + dyz)/2 − dz² is 0.00, with z along the axis of Vzz. These counts move charge from anions to cations, so they compare only between sites with like neighbours, and to about 0.03 electron. A positive imbalance makes Vzz more positive, but uneven p orbitals, which aren't counted, often outweigh it.", "Vzz at other sites: Ca +1.29, Al −1.92, Si1 −1.60, Si2 +0.22. Vzz at Si2 is unsure, since it changes much with the k-points.", "At another element's site that isn't called unsure, a coarser mesh of k-points may change the gradient by up to a quarter, or by 0.04 × 10²¹ V/m² where it is small."]}, "run_times": {"this_property": ["r²SCAN single point with electric field gradients (10 atoms, 2,420 k-points): 25 s on 16 vCPUs (AMD EPYC).", "r²SCAN single point with electric field gradients (10 atoms, 1,152 k-points): 62 s on 4 vCPUs (AMD EPYC).", "r²SCAN single point (10 atoms, 576 k-points): 47 s on 4 vCPUs (AMD EPYC).", "Together these used 14 vCPU-minutes."]}}